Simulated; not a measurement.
{"formula": "Mn2Pd9In", "space_group": "P4/mmm", "property": "plasma frequency and Fermi velocity", "method": {"name": "r²SCAN", "program": "The DFT code and BoltzTraP2 26.3.1", "known_error": "In our tests on 28 metals, its plasma frequencies missed the measured ones by 13% in the median and were mostly too high, most of all in the magnets Fe and FeSn, at 1.7 and 2.6 times the measured."}, "notes": ["BoltzTraP2 interpolated the bands from 13311 irreducible k-points. The sums over the Fermi surface are at 300 K, without spin–orbit coupling. The plasma frequency is Drude's, unscreened. All electrons are taken to have one mean free path λ, which isn't calculated. Correlations that make electrons heavier are left out.", "These are the figures of the magnetic order that is given, and can change much with that order.", "The remaining notes are on the crystal's structure and ground state.", "r²SCAN can give a metal moments that are too large, or that the real one lacks, and can choose the wrong order."], "caution": "The crystal's structure or ground state is in some doubt; see the notes after the results.", "values": {"plasma_frequency_eV": 4.28, "rms_fermi_velocity_1e5_m_per_s": 3.74, "resistivity_times_mean_free_path_1e-16_ohm_m2": 12.5, "lowest_plasma_frequency_eV": 3.63, "highest_plasma_frequency_eV": 4.57, "resistivity_times_mean_free_path_along_best_axis_1e-16_ohm_m2": 10.8, "resistivity_times_mean_free_path_along_worst_axis_1e-16_ohm_m2": 18.1, "spin_polarisation_of_current_percent": 6}, "structure": {"cell": {"a": 3.934, "c": 11.795}, "sites": [["Mn", "2g", 0, 0, 0.3357], ["Pd", "1c", 0.5, 0.5, 0], ["Pd", "2e", 0, 0.5, 0.5], ["Pd", "2h", 0.5, 0.5, 0.3371], ["Pd", "4i", 0, 0.5, 0.1733], ["In", "1a", 0, 0, 0]], "relaxed_in": "r²SCAN", "starting_structure": "a calculated one from the Alexandria database"}, "ground_state": {"method": "r²SCAN", "program": "dft", "energy_above_hull_meV_per_atom": 13, "magnetic_order": "ferromagnetic", "kind_of_order_is_decided_in_this_method": false}, "notes_on_the_results": {"notes": ["The plasma frequency is 4.57 eV in the ab plane and 3.63 along c, with a root mean square of 4.28.", "The resistivity times λ is 10.8 × 10⁻¹⁶ Ω m² in the ab plane and 18.1 along c, with a harmonic mean of 12.5.", "The mean plasma frequency is 3.11 eV for the majority spin and 2.93 eV for the minority spin, which add in squares. In these sums the two spins have 0.24 and 0.52 states per eV and atom, with root-mean-square velocities of 4.85 and 3.10 × 10⁵ m/s. With one relaxation time, the current's spin polarisation is 6%, in favour of the majority spin.", "The remaining notes are on the crystal's structure and ground state.", "The magnetic order is undecided, since the lowest states are too close to rank with confidence."]}, "run_times": {"this_property": ["r²SCAN single point with band energies, 71 runs (12 atoms, 648 k-points, spin-polarised): from 23 s (bands at 242 k-points) to 66 s (bands at 320 k-points) on 16 vCPUs (AMD EPYC), summing to 49 min.", "BoltzTraP2, band interpolation and Boltzmann transport, 5 runs (12 atoms): from 16 s (21 bands, 728 irreducible k-points) to 36 s (21 bands, 1,800 irreducible k-points) on 4 vCPUs, summing to 1.8 min.", "BoltzTraP2, band interpolation and Boltzmann transport, 2 runs (12 atoms, 21 bands): 2.0 min (5,000 irreducible k-points) and 17 min (13,311 irreducible k-points) on 32 vCPUs.", "Together these used 23 vCPU-hours."]}}